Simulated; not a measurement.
{"formula": "PbSe", "space_group": "Fm-3m", "property": "the optical frequencies, with the atoms that move in each", "method": {"name": "lattice dynamics at Γ, starting from the crystal as relaxed in OFR2", "program": "VASP 6.6.1", "run_in": "OFR2", "as_run": ["VASP calculated the vibrations at Γ from displacements in OFR2, for the relaxed crystal."], "in_general": "The harmonic frequencies at the zone centre of the primitive cell are calculated in the ground state's own method and magnetic order, for a metal or an insulator. They leave out the longitudinal shift, anharmonicity and the rest of the zone, so they can't show that a crystal is stable. Against 15 or more crystals' measurements, r²SCAN's and HSE06's highest frequency was typically 2 or 3% off, more if soft. Our DFT code gives the force constants, or VASP the forces on displaced atoms, from which our own scripts take them. The scripts impose the crystal's symmetry and the acoustic sum rule, and find the modes."}, "notes": ["VASP calculated the vibrations at Γ from displacements in OFR2, for the relaxed crystal."], "values": {"lowest_optical_vibration_at_Γ_in_cm⁻¹": 49, "highest_vibration_at_Γ_without_the_longitudinal_shift_in_cm⁻¹": 49}, "structure": {"cell": {"a": 6.1}, "sites": [["Pb", "4a", 0, 0, 0], ["Se", "4b", 0.5, 0.5, 0.5]], "relaxed_in": "OFR2", "starting_structure": "a measured one from the Crystallography Open Database"}, "notes_on_the_results": {"notes": ["Optical vibrations at Γ in cm⁻¹: 49 (×3). Its kinetic energy is 72% Se and 28% Pb. In a polar crystal these are the transverse frequencies.", "Each element's frequency in cm⁻¹, if one of its atoms moved in every primitive cell, all in step, with the other atoms held, as a root mean square over sites and directions: Pb 26 and Se 42. The root mean square of all the frequencies at Γ, with the three acoustic ones as zero, is 35 cm⁻¹."]}, "run_times": {"this_calculation": ["VASP, OFR2 forces in one displaced cell for Γ phonons, 4 runs (2 atoms): from 30 s (9×9×9 k-mesh) to 55 s (14×14×14 k-mesh) on 16 vCPUs, summing to 2.9 min."]}}